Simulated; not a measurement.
{"formula": "Ag2HfAs2O6", "space_group": "C2/m", "property": "orbital make-up of the electronic states", "method": {"name": "r²SCAN, with Löwdin's projections of the states", "program": "our DFT code", "known_error": "In our tests on 61 crystals, our DFT code and VASP agreed within 0.05 eV on a centre and 1 point on a share nine times in ten, but another choice of orbitals often changes a share by 10 to 60% of itself, and typically moves a centre by 0.1 eV, or by 0.3 for an early metal's d and 0.7 for a metal's p."}, "notes": ["Our DFT code projects the states on free atoms' orbitals, made orthogonal by Löwdin's method, and our own script averages over energy, so counts and shares are approximate.", "A shell's centre is the mean energy of the middle 80% of its filled states, over all its element's atoms, and its marks are the means around their 10% and 90% points. Its count includes its share of the bonds, so a formally empty shell has one too.", "What a shell has below the lowest energy that is counted, as in the 2s bands of N, O and F, is left out, so its count can be short.", "Energies are from the valence-band top, and states are counted down to −12 eV, or −17 for As 4s. A shell may have gaps between its marks, so its centre is a mean and needn't be a level. Weight in a distant band can pull a mark far out, and the centre too.", "The shares of the highest filled and the lowest empty state are means over any states that are degenerate with them. Those within 0.3 eV can differ, since a flatter band nearby can outweigh that state.", "These states are calculated without spin–orbit coupling, which would split Hf 5d.", "The remaining notes are on the crystal's structure and ground state.", "r²SCAN puts Cu's and Ag's filled d levels too high, so such a compound's gap is typically 0.8 to 1.5 eV too narrow, and can close."], "caution": "Some of these results are doubtful; see the notes after them.", "structure": {"cell": {"a": 8.854, "b": 5.564, "c": 7.805, "beta": 104.88}, "sites": [["Ag", "4i", 0.145, 0, 0.4461], ["Hf", "2a", 0, 0, 0], ["As", "4i", 0.2889, 0, 0.758], ["O", "4i", 0.206, 0, 0.9308], ["O", "8j", 0.0846, 0.2543, 0.2004]], "relaxed_in": "r²SCAN", "starting_structure": "a calculated one from the Alexandria database"}, "values": {"filled_shells": {"Ag 4d": {"electrons_per_atom": 9.8, "centre_eV": -3.18, "lower_mark_eV": -4.4, "upper_mark_eV": -1.7}, "Hf 5d": {"electrons_per_atom": 1.7, "centre_eV": -4.33, "lower_mark_eV": -7.3, "upper_mark_eV": -1.8}, "As 4s": {"electrons_per_atom": 1.0, "centre_eV": -8.44, "lower_mark_eV": -10.1, "upper_mark_eV": -0.9}, "As 4p": {"electrons_per_atom": 1.7, "centre_eV": -4.97, "lower_mark_eV": -6.5, "upper_mark_eV": -1.4}, "O 2p": {"electrons_per_atom": 5.0, "centre_eV": -3.36, "lower_mark_eV": -6.7, "upper_mark_eV": -1.3}}, "shares_within_0.3_eV_of_the_valence_band_top_percent": {"O 2p": 40, "Ag 4d": 21, "As 4s": 14, "As 4p": 13, "Hf 5d": 1, "the rest": 11}, "shares_within_0.3_eV_of_the_conduction_band_bottom_percent": {"As 4p": 12, "O 2p": 11, "As 4s": 11, "Hf 5d": 6, "Ag 4d": 3, "the rest": 57}, "shares_of_the_highest_filled_state_percent": {"O 2p": 41, "Ag 4d": 20, "As 4s": 16, "As 4p": 14, "the rest": 9}, "shares_of_the_lowest_empty_state_percent": {"As 4p": 12, "As 4s": 11, "O 2p": 9, "Hf 5d": 8, "Ag 4d": 3, "the rest": 58}}, "ground_state": {"method": "r²SCAN", "program": "our DFT code", "energy_above_hull_meV_per_atom": 84, "magnetic_order": "none"}, "notes_on_the_results": {"notes": ["The rest of the states lies in shells that aren't named, such as most elements' outer s, or in no orbital, as between the atoms. At the conduction-band bottom it is so large that the named shells are a poor description. Most metals' empty p shells aren't projected on, so their neighbours' counts and shares take in part of that weight."]}, "run_times": {"this_property": ["Our DFT code, r²SCAN single point with density of states (11 atoms, 144 k-points, 1,152-point k-mesh for the density of states): 26 s on 16 vCPUs (AMD EPYC)."]}}